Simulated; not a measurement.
{"formula": "Rb2Pa(PO4)2", "space_group": "P-3", "property": "electric field gradients and quadrupole couplings", "method": {"name": "r²SCAN", "program": "dft", "known_error": "In our tests on 74 crystals, none a known magnet or with a U, 83 quadrupole couplings lay typically 10% from the measured ones, but small ones can be far off, and in four salts with nearly degenerate d orbitals Fe's Mössbauer splittings were mostly 1.6 to 3 times too large."}, "notes": ["The gradients are for atoms at rest. Vzz is the tensor's principal value of largest size. A coupling is the size of eQVzz/h, for the isotope's tabulated quadrupole moment Q (Stone, IAEA, INDC(NDS)-0833, 2021). A site's number counts its element's sites in the structure's order.", "Spin–orbit coupling is left out, which can move the gradients at and beside Pa. In our tests it moved some heavy elements' by next to nothing, and Bi's in Bi₂Se₃ by over half.", "The gradients are those of the magnetic state, whose order, uneven filling of the orbitals or slight distortion can give a site a gradient or an asymmetry that the structure's symmetry forbids. Where it makes a site's atoms differ, the largest is given. An NQR line leaves out the hyperfine field of that order, which would split it.", "The remaining notes are on the crystal's structure and ground state.", "Few compounds of Pa have been made, so a missing competing phase is likelier than usual.", "A partly filled 5f shell has several states in r²SCAN, and a calculation can end in one that is up to 0.1 eV per atom above the lowest, with another gap and another ranking of the magnetic orders.", "r²SCAN puts the filled 5f levels of protactinium too high and the empty ones too low, so the real gap may be much wider than r²SCAN's, as it was by 1.5 to 2 eV in our tests of three dioxides.", "With spin–orbit coupling a gap in r²SCAN is usually too narrow, so it needn't be nearer the real one than the gap without.", "r²SCAN can choose the wrong magnetic order, or give one to a crystal that really has none."], "caution": "The crystal's structure or ground state is in some doubt; see the notes after the results.", "structure": {"cell": {"a": 5.409, "c": 9.566}, "sites": [["Rb", "2d", "1/3", "2/3", 0.352], ["Pa", "1a", 0, 0, 0], ["P", "2d", "1/3", "2/3", 0.8014], ["O", "2d", "1/3", "2/3", 0.6434], ["O", "6g", 0.0955, 0.3756, 0.8588]], "relaxed_in": "r²SCAN", "starting_structure": "a guess, made by putting other elements into another crystal's structure, and relaxing or resizing it with learned potentials"}, "values": {"sites": {"Rb": {"Vzz_1e21_V_per_m2": -4.04, "asymmetry": 0.0, "Vzz_axis": "along c (towards a neighbouring O)", "isotope": "87Rb", "quadrupole_coupling_size_MHz": 13.1, "highest_NQR_line_MHz": 6.53}, "Pa": {"Vzz_1e21_V_per_m2": null}, "P": {"Vzz_1e21_V_per_m2": -2.76, "asymmetry": 0.0}, "O1": {"Vzz_1e21_V_per_m2": 7.66, "asymmetry": 0.0, "isotope": "17O", "quadrupole_coupling_size_MHz": 4.74, "highest_NQR_line_MHz": 1.42}, "O2": {"Vzz_1e21_V_per_m2": 8.5, "asymmetry": 0.09, "isotope": "17O", "quadrupole_coupling_size_MHz": 5.26, "highest_NQR_line_MHz": 1.58}}}, "ground_state": {"method": "r²SCAN", "program": "dft", "energy_above_hull_meV_per_atom": 0, "magnetic_order": "ferromagnetic", "kind_of_order_is_decided_in_this_method": false}, "notes_on_the_results": {"notes": ["In 10²¹ V/m², Vzz comes out as −9.92 (asymmetry 0.00) at Pa. That isn't given as a value, since the f shell may be partly filled, and this calculation can't be relied on for which of its orbitals are filled.", "The remaining notes are on the crystal's structure and ground state.", "The ground state's moments on protactinium are the spins alone, without the orbital moments that spin–orbit coupling brings. The real moments on protactinium, and their order, may be quite different, or they may vanish.", "The magnetic order is undecided, since the lowest states are too close to rank with confidence."]}, "run_times": {"this_property": ["r²SCAN single point with electric field gradients (13 atoms, 196 k-points, spin-polarised): 21 s on 16 vCPUs (Intel Xeon)."]}}